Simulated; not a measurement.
{"formula": "Fe7Ir", "space_group": "I4/mmm", "property": "Mössbauer parameters", "of": {"nucleus": "193Ir"}, "method": {"name": "r²SCAN", "program": "dft", "known_error": "These runs use the DFT code's usual PAW data, as the ground state did."}, "notes": ["The hyperfine field rests on the calculated magnetic order, leaves out its orbital and dipolar parts, which can be as large, and isn't given as a value. It has hardly been tested at this nucleus, and may be several times off.", "Spin–orbit coupling is left out, which can move the gradients at and beside Ir. In our tests it moved some heavy elements' by next to nothing, and Bi's in Bi₂Se₃ by over half.", "The gradients are those of the magnetic state, whose order, uneven filling of the orbitals or slight distortion can give a site a gradient or an asymmetry that the structure's symmetry forbids.", "The remaining notes are on the crystal's structure and ground state.", "The magnetic orders were compared without spin–orbit coupling, which is strong on Ir, and can change which is lowest.", "r²SCAN can give a metal moments that are too large, or that the real one lacks, and can choose the wrong order."], "values": {"sites": {"Ir": {"isomer_shift_mm_per_s": 0.83, "quadrupole_splitting_mm_per_s": -0.04, "Vzz_1e21_V_per_m2": -0.29, "asymmetry": 0, "Vzz_axis": "along c", "contact_hyperfine_field_T": null}}}, "structure": {"cell": {"a": 4.115, "c": 11.546}, "sites": [["Fe", "2a", 0, 0, 0], ["Fe", "4e", 0, 0, 0.2481], ["Fe", "8g", 0, 0.5, 0.1281], ["Ir", "2b", 0, 0, 0.5]], "relaxed_in": "r²SCAN", "starting_structure": "a calculated one from the Alexandria database"}, "ground_state": {"method": "r²SCAN", "program": "dft", "energy_above_hull_meV_per_atom": 0, "magnetic_order": "ferromagnetic"}, "notes_on_the_results": {"notes": ["The parameters are for atoms at rest. Velocities are for the γ ray of 73 keV. The splitting has the sign of eQVzz, for the ground level's tabulated quadrupole moment Q of +751 mb (Stone, IAEA, INDC(NDS)-0833, 2021).", "At Ir the calculation gives a contact hyperfine field of −206.2 T, counted as positive along the crystal's net spin moment.", "By Löwdin's projections in the DFT code, Ir's d orbitals hold 8.14 electrons, and dxy + dx²−y² − (dxz + dyz)/2 − dz² is +0.01, with z along the axis of Vzz. These counts move charge from anions to cations, so they compare only between sites with like neighbours, and to about 0.03 electron. A positive imbalance makes Vzz more positive, but uneven p orbitals, which aren't counted, often outweigh it.", "The isomer shift is against Ir metal, from the density at the nucleus by a straight line that is fitted to the measured shifts of 7 sites. So few sites make the known error itself unsure, and five of them are complex ions, which we calculated in salts of our own choice."]}, "run_times": {"this_property": ["r²SCAN single point with electric field gradients (8 atoms, 4,000 k-points, spin-polarised): 24 s on 16 vCPUs (AMD EPYC).", "r²SCAN single point with electric field gradients on a coarser k-mesh as a check (8 atoms, 1,944 k-points, spin-polarised): 67 s on 4 vCPUs (Intel Xeon).", "r²SCAN single point (8 atoms, 864 k-points, spin-polarised): 73 s on 4 vCPUs (AMD EPYC).", "Together these used 16 vCPU-minutes."]}}